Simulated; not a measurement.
{"formula": "Y4GaSe3", "space_group": "Pm-3m", "property": "optical response and colour of a metal", "method": {"name": "r²SCAN", "program": "dft", "known_error": "In our tests on 21 metals, its reflectance near 633 nm missed the measured one by 4 percentage points in the median, but by 19 to 28 in copper, TiN and AuAl₂, and in an earlier test by 38 in VN."}, "notes": ["The spectrum is that of independent particles, without local fields or spin–orbit coupling. The free electrons' damping isn't calculated, but taken as 0.1 eV. The transitions between bands are smeared by 0.1 eV, and their lifetimes, which would smooth peaks and dips, are left out.", "A reflectance is a flat surface's at normal incidence, and the colour is that of its mirror reflection in daylight. They and ε are means over polarisations. The film is free-standing and has that mean ε, and the sunlight is AM1.5G. The sphere is far smaller than the wavelength, and a value for a range is a mean over photon energy. The dip is the lowest clear local minimum from 390 to 750 nm, and its place is only rough.", "The lowest plasmon is taken as the first energy at which ε₁ rises through zero with an ε₂ under 2, or under 5 if that zero is sharp. The strongest peak of energy loss can lie far higher. Over 8 eV ε₁ often grazes zero, so the plasmon can be many eV wide, and another zero could have counted. Its energy hasn't been tested against measurement."], "structure": {"cell": {"a": 5.798}, "sites": [["Y", "1a", 0, 0, 0], ["Y", "3c", 0, 0.5, 0.5], ["Ga", "1b", 0.5, 0.5, 0.5], ["Se", "3d", 0.5, 0, 0]], "relaxed_in": "r²SCAN", "starting_structure": "a calculated one from the Alexandria database"}, "values": {"unscreened_plasma_energy_of_free_electrons_eV": 3.3, "lowest_plasmon_eV": 15.08, "interband_onset_eV": null, "reflectance_percent": {"450 nm": 35, "550 nm": 30, "633 nm": 41, "650 nm": 43}, "permittivity_at_633_nm": {"ε1": -1.0, "ε2": 7.5}, "dip_in_reflectance": {"wavelength_nm": 550, "reflectance_percent": 30}, "interband_ε2": {"0.5 eV": 19, "0.75 eV": 30, "1 eV": 26, "1.25 eV": 20, "1.5 eV": 12, "2 eV": 7.0, "3 eV": 5.6, "5 eV": 7.2}, "plasmonic_quality_−ε1/ε2_at_633_nm": 0.14, "colour_CIELAB": {"L*": 64, "a*": 7, "b*": -1, "C*": 7}, "sunlight_absorbed_by_an_opaque_piece_percent": 53, "daylight_through_a_10_nm_film_percent": 52, "absorption_of_a_small_sphere_in_water_um2_per_um3": {"400 to 700 nm": 26, "700 to 1350 nm": 10}, "mean_interband_ε2_from_800_to_2500_nm": 22}, "ground_state": {"method": "r²SCAN", "program": "dft", "energy_above_hull_meV_per_atom": 4, "magnetic_order": "none"}, "notes_on_the_results": {"notes": ["The mean ε₁ first rises through zero at 0.65 eV, but with an ε₂ of 28 that is too damped to count as a plasmon. The lowest zero that is sharp, or has little loss, is the plasmon at 15.08 eV.", "Up to 8 eV, the mean ε₂ of the transitions between bands has local peaks of 30 at 0.8 eV, 7.9 at 2.6 eV and 8.5 at 5.2 eV. It is already over 1 at 0.3 eV, the lowest energy that is looked at, so no onset is given. A clear window, in which it stays under 1 just above the plasmon, is looked for only where the plasmon lies under 5 eV.", "Between 0.5 and 5 eV, a small sphere of it in water absorbs with its most prominent peak at 2.96 eV, where its cross-section for each volume is 34 μm² per μm³ and ε is 1.1 + 5.9i. The sphere's plasmon needs ε₁ near −3.5 and a small ε₂."]}, "run_times": {"this_property": ["r²SCAN single point with independent-particle optics (8 atoms, 500 k-points, 75 empty bands): 11 min on 4 vCPUs (AMD EPYC)."]}}